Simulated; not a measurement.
{"formula": "ScGe2TaO8", "space_group": "I-4m2", "property": "Seebeck coefficient against doping and temperature", "of": {"carriers": "electrons"}, "method": {"name": "Boltzmann equation at a constant relaxation time, on HSE06's bands with spin–orbit coupling, as our own script fitted them to its levels and r²SCAN's", "program": "The DFT code and BoltzTraP2 26.3.1", "known_error": "In our only tests with gaps over 1 eV in r²SCAN, on three oxides and TiCoSb, whose gaps reach 2.2 eV, it fell short of all 14 measured coefficients, typically by a third."}, "notes": ["BoltzTraP2 interpolated the bands from 165 k-points that symmetry leaves distinct, and misses further points near the edges by about 1 meV.", "Each mass is that of one parabolic band with as many electrons and the same conductivity or Seebeck coefficient.", "The values without an axis are for grains of all orientations side by side.", "While one sign of carrier conducts, the coefficient depends on how the relaxation time changes with energy, and not on its length. The second set of values has scattering in proportion to the density of states, which in doped crystals missed measurements by more, nearly always falling short, and sometimes had the wrong sign.", "Doping only moves the Fermi level in the static crystal's bands, which is crude at 10²¹ per cm³. Phonon drag and polarons are left out, and whether the crystal can be so doped or so heated isn't calculated.", "The remaining notes are on the crystal's structure and ground state.", "In a wide-gap oxide of Ti, V, Nb, Ta, Mo or W, the gap in r²SCAN is typically 0 to 15% below the measured edge of absorption, by our tests."], "caution": "Some of these results are doubtful; see the notes after them.", "structure": {"cell": {"a": 6.572, "c": 6.209}, "sites": [["Sc", "2a", 0, 0, 0], ["Ge", "2b", 0, 0, 0.5], ["Ge", "2c", 0, 0.5, 0.25], ["Ta", "2d", 0, 0.5, 0.75], ["O", "8i", 0.1965, 0, 0.3125], ["O", "8i", 0.3163, 0, 0.9526]], "relaxed_in": "r²SCAN", "starting_structure": "a calculated one from the Alexandria database"}, "values": {"net_doping_per_cm3": [1e+18, 1e+19, 1e+20, 1e+21], "seebeck_coefficient_microvolt_per_K": {"300 K": [-628, -430, -239, -92], "600 K": [-725, -527, -331, -150], "900 K": [-770, -572, -374, -181]}, "seebeck_coefficient_with_scattering_by_density_of_states_microvolt_per_K": {"300 K": [-567, -370, -179, -40], "600 K": [-659, -461, -265, -96], "900 K": [-715, -517, -320, -137]}, "seebeck_coefficient_by_axis_microvolt_per_K": {"a": {"300 K": [-637, -439, -247, -98], "600 K": [-734, -536, -339, -156], "900 K": [-776, -578, -380, -186]}, "c": {"300 K": [-603, -405, -214, -65], "600 K": [-692, -494, -298, -121], "900 K": [-741, -543, -346, -157]}}, "conductivity_over_relaxation_time_1e18_per_ohm_m_s": {"300 K": [0.015, 0.15, 1.5, 13], "600 K": [0.013, 0.13, 1.3, 12], "900 K": [0.011, 0.11, 1.1, 10]}, "conductivity_over_relaxation_time_by_axis_1e18_per_ohm_m_s": {"a": {"300 K": [0.017, 0.17, 1.7, 16], "600 K": [0.016, 0.16, 1.6, 15], "900 K": [0.014, 0.14, 1.4, 13]}, "c": {"300 K": [0.012, 0.12, 1.1, 7.3], "600 K": [0.0081, 0.081, 0.78, 5.9], "900 K": [0.0059, 0.059, 0.58, 4.8]}}, "fermi_level_above_the_conduction_band_bottom_eV": {"300 K": [-0.12, -0.06, 0.0, 0.11], "600 K": [-0.31, -0.19, -0.07, 0.08], "900 K": [-0.52, -0.34, -0.16, 0.04]}, "conductivity_mass_in_electron_masses": {"300 K": [1.8, 1.8, 1.9, 2.1], "600 K": [2.1, 2.1, 2.2, 2.4], "900 K": [2.5, 2.5, 2.6, 2.8]}, "seebeck_mass_in_electron_masses": {"300 K": [2.8, 2.8, 2.9, 3.3], "600 K": [3.0, 3.0, 3.0, 3.1], "900 K": [2.8, 2.8, 2.8, 2.7]}, "highest_power_factor_over_relaxation_time_1e10_W_per_m_K2_s": {"300 K": 12, "600 K": 26, "900 K": 33}, "doping_at_that_power_factor_per_cm3": {"300 K": 6e+20, "600 K": 9e+20, "900 K": 1e+21}, "seebeck_coefficient_at_that_power_factor_microvolt_per_K": {"300 K": -118, "600 K": -161, "900 K": -181}, "gap_of_these_bands_eV": 5.55}, "ground_state": {"method": "r²SCAN", "program": "dft", "energy_above_hull_meV_per_atom": 76, "magnetic_order": "none"}, "notes_on_the_results": {"notes": ["The bands are r²SCAN's, corrected by a fit to HSE06's own levels at 46 k-points. Near the edges the fit misses a point that is left out of it by about 6 meV, on average.", "The bands have a gap of 5.55 eV, against a gap of 4.33 eV in r²SCAN with spin–orbit coupling.", "Within 0.3 eV of their bottom, the conduction bands have minima at the zone-boundary point k = (0.5, 0.5, 0) (2 valleys). Here k is in the reciprocal axes of the conventional cell. Near the valence band's top the fit misses one of HSE06's own levels by 29 meV. Valleys with a barrier of under 15 meV between them count as one.", "The highest power factor is sought among the dopings of 10¹⁷ to 10²¹ per cm³ that give the coefficient the carriers' own sign, and leave the Fermi level within 0.5 eV of the gap. At 900 K it is still rising at one of those limits."]}, "run_times": {"this_property": ["r²SCAN+SOC single point with band energies, 3 runs (12 atoms, 4×4×4 k-mesh): from 15 s (bands at 36 k-points) to 29 s (bands at 27 k-points) on 16 vCPUs (Intel Xeon), summing to 64 s.", "r²SCAN+SOC single point with band energies, 3 runs (12 atoms, 4×4×4 k-mesh): from 23 s (bands at 4 k-points) to 26 s (bands at 6 k-points) on 4 vCPUs (Intel Xeon), summing to 73 s.", "Gaussian-process model of a hybrid's correction to the bands, 3 runs: 1 to 2 s each on 4 vCPUs, summing to 4 s.", "HSE06+SOC single point with band energies, 2 runs (12 atoms, 3×3×3 k-mesh, light settings): 67 s (bands at 22 k-points) and 2.1 min (bands at 18 k-points) on 16 vCPUs (Intel Xeon).", "BoltzTraP2, band interpolation and Boltzmann transport (12 atoms, 24 bands, 165 irreducible k-points): 16 s on 4 vCPUs (AMD EPYC).", "BoltzTraP2, band interpolation and search for valleys (12 atoms, 24 bands, 165 irreducible k-points): 4 s on 4 vCPUs (Intel Xeon).", "Together these used 76 vCPU-minutes."]}}